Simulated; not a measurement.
{"formula": "C7H6N2O2S", "space_group": "Pna2_1", "property": "Bader charges", "method": {"name": "r²SCAN+rVV10, with Bader's analysis of the density", "program": "our DFT code", "known_error": "In our tests on over 100 crystals, our DFT code's and VASP's mean charges of an element differed by 0.01 e in the median, and by about 0.3 e at most, in perchlorates, where our DFT code's match a calculation with all the electrons."}, "notes": ["Sites are numbered by element in the order of the structure's list, and are given only where an element's atoms differ by 0.05 e or more.", "A Bader charge is not an oxidation state: in a salt it's usually smaller, and in an alloy it also counts how the atoms share the space.", "Our own script averages the atoms' charges, and gives any maximum of the density on a bond between two like atoms of a non-metal or metalloid to those atoms."], "caution": "The crystal's structure or ground state is in some doubt; see the notes after the results.", "values": {"mean_charges_e": {"C": 0.09, "H": 0.23, "O": -0.5, "N": -0.48, "S": -0.01}, "charges_of_unlike_sites_e": {"C1": 0.36, "C2": 0.01, "C3": 0.0, "C4": -0.01, "C5": 0.01, "C6": 0.27, "C7": -0.02, "H1": 0.09, "H2": 0.08, "H3": 0.11, "H4": 0.49, "H5": 0.48, "H6": 0.1, "N1": -1.3, "N2": 0.34}, "mean_basin_volumes_Å3": {"C": 10.2, "H": 5.1, "O": 16.2, "N": 11.9, "S": 32.2}}, "structure": {"cell": {"a": 8.966, "b": 12.33, "c": 7.088}, "sites": [["C", "4a", 0.0183, 0.1885, 0], ["C", "4a", 0.1007, 0.8481, 0.3668], ["C", "4a", 0.1018, 0.8, 0.1888], ["C", "4a", 0.1817, 0.4033, 0.5973], ["C", "4a", 0.1791, 0.4515, 0.7733], ["C", "4a", 0.2121, 0.9245, 0.4051], ["C", "4a", 0.2087, 0.8271, 0.0553], ["H", "4a", 0.0176, 0.7399, 0.156], ["H", "4a", 0.0982, 0.4248, 0.4935], ["H", "4a", 0.0946, 0.5101, 0.8103], ["H", "4a", 0.1595, 0.0789, 0.886], ["H", "4a", 0.2406, 0.1666, 0.0521], ["H", "4a", 0.2059, 0.7889, 0.9177], ["O", "4a", 0.1123, 0.9657, 0.6956], ["O", "4a", 0.1777, 0.5402, 0.1202], ["N", "4a", 0.1485, 0.1414, 0.9786], ["N", "4a", 0.2165, 0.9804, 0.5847], ["S", "4a", 0.0141, 0.7075, 0.6461]], "relaxed_in": "r²SCAN+rVV10", "starting_structure": "a measured one from the Crystallography Open Database"}, "ground_state": {"method": "r²SCAN+rVV10", "program": "our DFT code", "energy_above_hull_meV_per_atom": 387, "magnetic_order": "none"}, "notes_on_the_results": {"notes": ["The basins leave out 3% of the cell, where the density is under 0.001 electrons per bohr³.", "The remaining notes are on the crystal's structure and ground state.", "Its volume ends 6% smaller than in the measured structure from which it began. The calculation leaves out thermal and zero-point expansion.", "In our tests on crystals of molecules, so narrow a gap in r²SCAN+rVV10 was typically 25 to 40% narrower than HSE06's, which may itself be too narrow."]}, "run_times": {"this_property": ["Our DFT code, r²SCAN+rVV10 single point with Bader charges (72 atoms, 48 k-points): 45 s on 16 vCPUs (AMD EPYC)."]}}